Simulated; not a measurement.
{"subject": "Diffusion of one Mn adatom on Fe(100)", "series": ["Adatoms on Fe(100), in which the adatom changes", "Mn adatoms on metals' bcc (100) faces, in which the substrate's metal changes"], "method": {"RPBE": "Plane-wave PAW in the DFT code, with a cutoff of 420 eV (the middle of a smooth one), 3 × 3 k-points centred on Γ, Gaussian smearing of 0.15 eV extrapolated to zero, and a dipole correction. Spin is collinear, with a free moment. Each site and saddle is converged to 0.03 eV/Å on DFT's own forces, and each saddle's DFT curvature along its path is negative or nearly zero, unless a doubt says otherwise. Forces had an SCF tolerance of 1e-6 eV an atom, which is looser than the default. Each energy had the default, and the program's search for lower electronic states. In a magnetic slab that search keeps the order of the slab's moments.", "r²SCAN+rVV10": "Converged in the same way at its own lattice constant (-0.2%), with a cutoff of 510 eV. Its points began at RPBE's, and it had no search of its own for other sites or paths.", "search": "The learned potential PET-OMat-S v1.0.0, corrected to this case's 22 RPBE points, proposed the structures. From 5 unlike places it found 1 site and traced 1 path between sites, and 2 exchanges with one surface atom, of which DFT followed the lowest if it came within about 0.6 eV of the hops. Every energy here is DFT's, but which sites a saddle joins, and the stability of each point in other directions, rest on that corrected potential.", "left_out": "The energies have no zero-point or thermal part, and no spin–orbit coupling. The cell is neutral, and the surface has no defects but those named."}, "known_errors": ["Against 87 measured barriers on flat faces, mostly of metals, r²SCAN+rVV10's median error is 26% (0.08 eV), more often too high than too low, which misses our mark of 20%. Between cases that share an adatom or a substrate and differ by over 0.1 eV, it has the right order in 169 of 186 pairs, with a mean error of 47% of the mean difference. The measurements have errors too, and those of different laboratories sometimes differ severalfold. On the 67 that all three have, the median errors are 25% in r²SCAN+rVV10, 26% in PBEsol and 19% in RPBE.", "Against 26 measured adsorption energies of metal atoms, nearly all on metals, r²SCAN+rVV10's median error is 26% (0.53 eV; always guessing the measured median gives 15%), and it binds too strongly in 21. That misses our mark of 10%.", "A harder search from other starts, begun on another potential, was made for 24 random cases of this sort. It changed none of 31 barriers by over 0.03 eV, and 2 more had a value in only one of the searches. Rearranged structures are only met by chance, and it met one over 0.1 eV below the usual search's lowest in 1 of those cases. In one its lowest site was 1.6 eV (20%) higher.", "In 15 random cases on flat metals, two more layers with a finer k-mesh and more vacuum changed barriers by a mean of 0.01 eV (2% of their mean size) and at most 0.03 eV, and adsorption energies by a mean of 0.04 eV (1% or less of their mean size) and at most 0.14 eV. In 1 case the larger cell gave no barrier. In one more the two cells' lowest sites were unlike structures, 2.8 eV apart.", "In 11 random cases on flat metals, a wider cell changed barriers by a mean of 0.01 eV (3% of their mean size) and at most 0.07 eV, and adsorption energies by a mean of 0.04 eV (1% of their mean size) and at most 0.11 eV. In one more the two cells' lowest sites were unlike structures, 1.1 eV apart."], "meanings": "An adsorption energy is from the clean slab and the free atom, and is negative where the atom binds. A barrier for hopping is the highest saddle on the lowest route that was found from the adatom's lowest site to a copy of it, less that site's energy. A structure counts as rearranged, and not as a site, if an atom of the slab has left its place, or if the adatom lies over 2 Å below where it would touch the slab from above (by covalent radii). In an exchange the adatom takes a surface atom's place, and that atom becomes the adatom. Its barrier also counts from the lowest site.", "energies_eV": {"barrier for hopping, in the easiest direction": {"RPBE": 0.134, "r²SCAN+rVV10": 0.407}, "barrier for exchange with a surface atom": {"RPBE": 0.377, "r²SCAN+rVV10": 0.84}, "adsorption energy": {"RPBE": -2.382, "r²SCAN+rVV10": -2.666}}, "rates_per_second": {"about": "At 25, 100, 250 and 400 °C, for crossing one copy of that saddle from the site that its barrier counts from, by transition-state theory with no tunnelling or recrossing. Every method takes RPBE's prefactors, which treat the adatom alone, on a held slab, as a quantum harmonic oscillator. The prefactors haven't been checked against measurements, and an error of 0.1 eV in a barrier changes a rate 49-fold at 25 °C and 5.6-fold at 400 °C.", "hopping, in the easiest direction": {"prefactor": "2.0e12, 2.0e12, 2.0e12, 2.0e12 (from vibrations of 2.9, 3.2 and 3.8 THz at the site, and 3.9 and 4.8 THz across the saddle)", "RPBE": "1.1e10, 3.0e10, 1.0e11, 2.0e11", "r²SCAN+rVV10": "2.6e5, 6.3e6, 2.4e8, 1.8e9"}, "exchange with a surface atom": {"prefactor": "2.0e12, 2.0e12, 2.0e12, 2.0e12 (assumed to be that for hopping in the easiest direction, so these rates may be tenfold off or more)", "RPBE": "8.3e5, 1.6e7, 4.6e8, 3.0e9", "r²SCAN+rVV10": "1.2e-2, 8.9e0, 1.6e4, 1.0e6"}}, "routes_in_RPBE": {"barrier for hopping, in the easiest direction": "Routes of this height span the whole plane. On the corrected potential one of them has 1 move, of 2.9 Å, and advances by (0.0, -2.9) Å.", "barrier for exchange with a surface atom": "On the corrected potential the Fe atom that is pushed out ends 4.1 Å from where the adatom was."}, "sites_and_saddles_in_RPBE": {"lowest site": {"place": "a fourfold hollow", "nearest_neighbours_A": "2 Fe at 2.51, 2 Fe at 2.55, 1 Fe at 2.68", "height_over_the_clean_slab's_outermost_atom_A": 1.29, "most_displaced_atom_of_the_slab": "Fe, by 0.17 Å", "adatom's_Bader_charge_e": 0.17, "adatom's_Hirshfeld_moment_muB_along_the_top_layer's": -4.19, "change_in_the_work_function_eV": 0.06, "atoms_around_the_adatom_A": "Mn 0.00 0.00 0.00; Fe -1.43 -1.58 -1.33; Fe -1.43 1.58 -1.33; Fe 1.55 1.53 -1.32; Fe 1.55 -1.53 -1.32; Fe 0.06 0.00 -2.68; Fe -2.78 0.00 -2.69; Fe 0.07 2.88 -2.72; Fe 0.07 -2.89 -2.72; Fe 2.93 0.00 -2.70"}, "saddle of the hop": {"energy_over_the_lowest_site_eV": 0.134, "place": "a bridge", "nearest_neighbours_A": "2 Fe at 2.27", "height_over_the_clean_slab's_outermost_atom_A": 1.23, "most_displaced_atom_of_the_slab": "Fe, by 0.42 Å", "adatom's_Bader_charge_e": 0.25, "adatom's_Hirshfeld_moment_muB_along_the_top_layer's": -4.06, "change_in_the_work_function_eV": 0.04, "adatom's_rough_share_of_the_motion_along_the_path": 0.97, "atoms_around_the_adatom_A": "Mn 0.00 0.00 0.00; Fe 1.84 0.01 -1.32; Fe -1.84 0.00 -1.32; Fe 0.00 -1.36 -2.60; Fe 0.00 1.36 -2.60; Fe 1.42 -2.71 -1.18; Fe -1.42 -2.71 -1.18; Fe 1.42 2.72 -1.18; Fe -1.42 2.72 -1.18"}, "saddle of the exchange": {"energy_over_the_lowest_site_eV": 0.377, "nearest_neighbours_A": "1 Fe at 2.34, 1 Fe at 2.46, 1 Fe at 2.48, 1 Fe at 2.49", "height_over_the_clean_slab's_outermost_atom_A": 0.85, "most_displaced_atom_of_the_slab": "Fe, by 1.22 Å, with its neighbours 1 Fe at 2.26, 1 Mn at 2.34, 2 Fe at 2.40 Å", "adatom's_Bader_charge_e": 0.22, "adatom's_Hirshfeld_moment_muB_along_the_top_layer's": -3.88, "change_in_the_work_function_eV": 0.13, "adatom's_rough_share_of_the_motion_along_the_path": 0.28, "atoms_around_the_adatom_A": "Mn 0.00 0.00 0.00; Fe -1.65 -1.62 -0.36; Fe 0.58 0.61 -2.31; Fe 2.18 -0.80 -0.87; Fe -0.82 2.19 -0.87; Fe 1.94 1.96 -0.84; Fe 0.48 -2.19 -2.14; Fe -2.21 0.50 -2.13; Fe -0.86 -0.83 -3.78; Fe -0.89 -3.86 -0.78; Fe -3.89 -0.87 -0.78; Fe -2.33 -2.31 -2.41; Fe 3.45 0.62 -2.30"}, "end of the exchange": {"nearest_neighbours_A": "1 Fe at 2.47, 1 Fe at 2.51, 2 Fe at 2.53, 1 Fe at 2.57, 2 Fe at 2.80, 2 Fe at 2.92", "height_over_the_clean_slab's_outermost_atom_A": 0.11, "most_displaced_atom_of_the_slab": "Fe, by 2.48 Å, with its neighbours 1 Fe at 2.38, 2 Fe at 2.40, 1 Mn at 2.47, 1 Fe at 2.77 Å", "place": "in the place of the atom that it pushed out", "adatom's_Hirshfeld_moment_muB_along_the_top_layer's": -3.75, "change_in_the_work_function_eV": 0.02, "atoms_around_the_adatom_A": "Mn 0.00 0.00 0.00; Fe -1.51 -1.51 1.24; Fe 1.40 1.40 -1.55; Fe -1.46 1.38 -1.53; Fe 1.38 -1.46 -1.53; Fe -1.47 -1.47 -1.53; Fe -0.03 2.80 -0.14; Fe 2.80 -0.03 -0.14; Fe -2.92 -0.09 -0.08; Fe -0.08 -2.92 -0.09; Fe -0.04 -0.04 -3.02; Fe 2.80 2.80 -0.14; Fe 2.79 -2.88 -0.13; Fe -2.88 2.79 -0.13; Fe -2.91 -2.91 -0.08; Fe -0.04 2.82 -3.01; Fe 2.82 -0.04 -3.01; Fe -2.89 -0.04 -3.00; Fe -0.04 -2.89 -3.00"}}, "clean_surface": {"work_function_eV": {"RPBE": 3.71, "r²SCAN+rVV10": 3.82}, "top_layer's_d_band_centre_from_the_Fermi_level_eV": {"RPBE": {"Fe": -1.15}}, "largest_Hirshfeld_moment_of_an_atom_muB": {"RPBE": 3.12, "r²SCAN+rVV10": 3.29}}, "free_atom": {"moment_muB": {"RPBE": 5.0, "r²SCAN+rVV10": 5.0}}, "run_times": ["r²SCAN+rVV10 relaxation of a bulk metal in the DFT code (1 atoms): 10 s on 8 vCPUs (AMD EPYC).", "r²SCAN+rVV10 relaxation of a clean slab (96 atoms): 678 s on 16 vCPUs (AMD EPYC).", "RPBE relaxation of a bulk metal in the DFT code (1 atoms): 7 s on 8 vCPUs (AMD EPYC).", "RPBE relaxation of a clean slab, 2 runs (96 atoms): 72 to 321 s each on 16 vCPUs (AMD EPYC).", "search for sites and paths on the learned potential PET-OMat-S v1.0.0 (97 atoms): 114 s on 8 vCPUs (Intel Xeon).", "RPBE single points that steer the search in the DFT code, 4 runs (97 atoms): 19 to 33 s each on one H100.", "search for sites and paths on the learned potential PET-OMat-S v1.0.0, corrected to the DFT points so far, 3 runs (97 atoms): 103 to 167 s each on 8 vCPUs (Intel Xeon).", "RPBE points that settle a minimum, and its search for lower states, in the DFT code, 2 runs (97 atoms): 61 to 63 s each on one H100.", "RPBE points that settle a saddle, and its search for lower states, in the DFT code, 2 runs (97 atoms): 48 to 69 s each on one H100.", "RPBE single point of a clean slab, with the search for lower states, in the DFT code (96 atoms): 370 s on 16 vCPUs (AMD EPYC).", "RPBE states of a free atom in the DFT code (1 atoms): 13 s on 8 vCPUs (AMD EPYC).", "RPBE single points for the adatom's vibrations in the DFT code, 2 runs (97 atoms): 34 to 36 s each on one H100.", "r²SCAN+rVV10 single point of a clean slab, with the search for lower states, in the DFT code (96 atoms): 722 s on 16 vCPUs (AMD EPYC).", "r²SCAN+rVV10 states of a free atom in the DFT code (1 atoms): 39 s on 8 vCPUs (AMD EPYC).", "r²SCAN+rVV10 points that settle a minimum, and its search for lower states, in the DFT code (97 atoms): 59 s on one H100.", "r²SCAN+rVV10 points that settle a saddle, and its search for lower states, in the DFT code, 2 runs (97 atoms): 67 to 86 s each on one H100."]}